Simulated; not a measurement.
{"formula": "MoP3O9", "space_group": "Cc", "property": "magnetic ordering temperature, exchange couplings and magnons", "method": {"name": "r²SCAN+U (U = 2.7 eV on Mo) fit to collinear orders' energies, with a classical Monte Carlo", "program": "The DFT code and UppASD 6.0.2", "known_error": "On oxides and fluorides with a U it was mostly too low, and came within a quarter of the measured ordering temperature for 7 of 9 in our first test but only 1 of 11 in a second, where it gave 0.1 to 2 times the measured one, and it was far too high for a ferromagnetic iodide."}, "notes": ["These values belong to the calculated collinear order, which may well not be the real one, and another order would have others.", "The couplings are from the energies of collinear orders, with the relaxed crystal held. 16 runs were made, in cells of up to 52 atoms. The k-meshes have 16 to 36 points.", "The model leaves out anisotropy, which can hold a collinear order against a small gain.", "The Curie–Weiss temperature is much rougher than an ordering temperature, and can have the wrong sign where couplings compete.", "A coupling's neighbours are the number of such pairs that an atom of its first site has, on average.", "With the same couplings, quantum spins S would have mean-field and Curie–Weiss temperatures (S + 1)/S times as large as these classical ones.", "With a U the couplings and magnons may still be too strong. Classical spins order too low, which can hide that in the temperature.", "The remaining notes are on the crystal's structure and ground state.", "A crystal with this formula and space group has been made, but this one began from another, predicted structure, and needn't have the same arrangement of atoms.", "The gap in r²SCAN+U may be too narrow, but a U on Mo or W can also open a gap in a crystal that is really a metal.", "r²SCAN+U can choose the wrong magnetic order, or give one to a crystal that really has none."], "caution": "Some of these results are doubtful; see the notes after them.", "values": {"curie_temperature_K": null, "mean_field_temperature_K": null, "curie_weiss_temperature_K": -0.4, "model_keeps_the_order": false, "magnon_bandwidth_meV": null, "mean_spins_with_what_they_induce_μB": {"Mo": 3.0}, "chief_couplings": [{"pair": "Mo–Mo", "distance_Å": 5.47, "neighbours": 2, "J_meV": -0.29}, {"pair": "Mo–Mo", "distance_Å": 5.76, "neighbours": 2, "J_meV": 0.03}, {"pair": "Mo–Mo", "distance_Å": 5.95, "neighbours": 2, "J_meV": 0.21}, {"pair": "Mo–Mo", "distance_Å": 7.54, "neighbours": 2, "J_meV": -0.02}, {"pair": "Mo–Mo", "distance_Å": 8.45, "neighbours": 2, "J_meV": 0.02}]}, "structure": {"cell": {"a": 13.559, "b": 6.617, "c": 9.655, "beta": 126.93}, "sites": [["Mo", "4a", 0, 0.2376, 0], ["P", "4a", 0.1431, 0.1031, 0.8269], ["P", "4a", 0.2429, 0.4339, 0.7327], ["P", "4a", 0.3554, 0.0854, 0.6717], ["O", "4a", 0.0369, 0.1184, 0.8343], ["O", "4a", 0.1284, 0.0379, 0.1958], ["O", "4a", 0.1551, 0.4207, 0.0955], ["O", "4a", 0.171, 0.3218, 0.7926], ["O", "4a", 0.2677, 0.0587, 0.0115], ["O", "4a", 0.2657, 0.2678, 0.6349], ["O", "4a", 0.3605, 0.4892, 0.3913], ["O", "4a", 0.3911, 0.0218, 0.3312], ["O", "4a", 0.4566, 0.158, 0.6659]], "relaxed_in": "r²SCAN+U (U = 2.7 eV on Mo)", "starting_structure": "a calculated one from the Alexandria database"}, "ground_state": {"method": "r²SCAN+U", "program": "dft", "energy_above_hull_meV_per_atom": 7, "magnetic_order": "ferromagnetic", "kind_of_order_is_decided_in_this_method": false}, "notes_on_the_results": {"notes": ["They are fitted to E = −Σ J e·e over pairs of unit vectors, so a positive J favours parallel spins. There are 7 couplings, out to 8.5 Å, which take in those of longer bonds. Of the couplings, 2 are too small to tell from none, and taken as none. The fit has no separate term for 2 bonds within that reach, the shortest at 8.45 Å, so their couplings are either missing or taken in by others. The fit misses the energies by 0.00 meV per spin, where those energies span 1.0 meV per spin. One of the orders lies 0.57 meV per spin below the calculated order.", "All of one atom's couplings add up to: Mo −0.10 meV.", "Cooled in UppASD, the model ends in another collinear order, 0.57 meV per spin below this order. In that state the Mo–Mo pairs at 5.47 Å that are parallel in this order have a mean cosine of −1.00, and the Mo–Mo pairs at 8.45 Å that are parallel in this order have a mean cosine of −1.00.", "In a classical Monte Carlo (UppASD) the cooled state orders at 2.6 K, against 4.0 K in mean field. Since that state isn't the collinear order that was calculated, neither of its temperatures is given as a value.", "The remaining notes are on the crystal's structure and ground state.", "The crystal lies 7 meV per atom above another structure of this formula, a measured one (COD 1001602) in space group Cc too but with its atoms arranged differently.", "The magnetic order is undecided, since the lowest states are too close to rank with confidence.", "The gap depends on the order: in r²SCAN+U and on the same k-points, another state, with opposed spins and no net moment, has a gap that is 0.09 eV wider."]}, "run_times": {"this_property": ["r²SCAN+U single point, 16 runs (spin-polarised): from 19 s to 2.4 min (both of those: 52 atoms, 18 k-points) on 16 vCPUs (Intel Xeon), summing to 13 min.", "UppASD, classical Heisenberg Monte Carlo temperature scan with the model's ground state (2 spins and 10 couplings per cell, supercells of some thousands of spins): 26 s on 16 vCPUs (AMD EPYC).", "Together these used 3.7 vCPU-hours."]}}